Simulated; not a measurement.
{"formula": "NaFe2I2Br6", "space_group": "P-1", "property": "orbital make-up of the electronic states", "method": {"name": "r²SCAN+U+rVV10 (U = 2.5 eV on Fe), with Löwdin's projections of the states", "program": "our DFT code", "known_error": "In our tests on eleven compounds of Cr to Ni, VASP's U, which acts on other orbitals than our DFT code's, gave the d states 1 to 9 points more of the valence edge, in one made the lowest empty state another band's, and moved the d states' centre up by up to 0.4 eV and the anion's p down by up to 0.6 in the five where those were compared, while another choice of orbitals often changes a share by 10 to 60% of itself."}, "notes": ["Our DFT code projects the states on free atoms' orbitals, made orthogonal by Löwdin's method, and our own script averages over energy, so counts and shares are approximate.", "A shell's centre is the mean energy of the middle 80% of its filled states, over all its element's atoms, and its marks are the means around their 10% and 90% points. Its count includes its share of the bonds, so a formally empty shell has one too.", "Energies are from the valence-band top, and states are counted down to −12 eV, or −17 for I 5p and Br 4p. A shell may have gaps between its marks, so its centre is a mean and needn't be a level. Weight in a distant band can pull a mark far out, and the centre too.", "The U lowers the filled states of the shell that it acts on and raises the empty ones, so these figures depend on its size.", "The shares of the highest filled and the lowest empty state are means over any states that are degenerate with them. Those within 0.3 eV can differ, since a flatter band nearby can outweigh that state.", "The rest of the states lies in shells that aren't named, such as most elements' outer s, or in no orbital, as between the atoms. Most metals' empty p shells aren't projected on, so their neighbours' counts and shares take in part of that weight.", "These states are calculated without spin–orbit coupling, which would split Br 4p and I 5p.", "The remaining notes are on the crystal's structure and ground state.", "In our tests on five chlorides and bromides, the gap in r²SCAN with a U was up to 1.5 eV too narrow.", "r²SCAN+U+rVV10 can choose the wrong magnetic order, or give one to a crystal that really has none."], "caution": "The crystal's structure or ground state is in some doubt; see the notes after the results.", "structure": {"cell": {"a": 6.755, "b": 6.757, "c": 10.085, "alpha": 91.64, "beta": 90.65, "gamma": 119.63}, "sites": [["Na", "1a", 0, 0, 0], ["Fe", "2i", 0.3168, 0.642, 0.7615], ["I", "2i", 0.3392, 0.6114, 0.5035], ["Br", "2i", 0.0236, 0.6734, 0.1772], ["Br", "2i", 0.327, 0.986, 0.8119], ["Br", "2i", 0.3622, 0.3673, 0.1593]], "relaxed_in": "r²SCAN+U+rVV10 (U = 2.5 eV on Fe)", "starting_structure": "a calculated one from the Alexandria database"}, "values": {"filled_shells": {"Fe 3d": {"electrons_per_atom": 6.0, "centre_eV": -5.72, "lower_mark_eV": -6.4, "upper_mark_eV": -1.7}, "I 5p": {"electrons_per_atom": 5.1, "centre_eV": -1.75, "lower_mark_eV": -3.5, "upper_mark_eV": -0.4}, "Br 4p": {"electrons_per_atom": 5.5, "centre_eV": -1.75, "lower_mark_eV": -3.3, "upper_mark_eV": -0.7}}, "shares_within_0.3_eV_of_the_valence_band_top_percent": {"I 5p": 79, "Br 4p": 14, "Fe 3d": 6, "the rest": 2}, "shares_within_0.3_eV_of_the_conduction_band_bottom_percent": {"I 5p": 92, "Br 4p": 4, "Fe 3d": 1, "the rest": 2}, "shares_of_the_highest_filled_state_percent": {"I 5p": 78, "Br 4p": 15, "Fe 3d": 6, "the rest": 1}, "shares_of_the_lowest_empty_state_percent": {"I 5p": 92, "Br 4p": 5, "Fe 3d": 1, "the rest": 2}}, "ground_state": {"method": "r²SCAN+U+rVV10", "program": "our DFT code", "energy_above_hull_meV_per_atom": 135, "magnetic_order": "antiferromagnetic"}, "notes_on_the_results": {"notes": ["The remaining notes are on the crystal's structure and ground state.", "The crystal's relaxation began in space group P-3 with 11 atoms in the primitive cell, and didn't keep that symmetry.", "The pattern of the opposed spins is in doubt, since the order that was lowest in rougher runs seems to lack a change of structure by which the ground state gained.", "Against the structure on which the magnetic orders were first compared, the lowest one's relaxation strains the crystal by up to 2.6% and shifts atoms by up to 0.39 Å."]}, "run_times": {"this_property": ["Our DFT code, r²SCAN+U+rVV10 single point with density of states (22 atoms, 45 k-points, 324-point k-mesh for the density of states, spin-polarised): 1.8 min on 16 vCPUs (AMD EPYC)."]}}